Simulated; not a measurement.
{"formula": "Bi4Se2S", "space_group": "R-3m", "property": "phonon-limited electrical resistivity", "method": {"name": "An attempt at harmonic phonons and their coupling to the electrons by linear response in PBEsol, with spin–orbit coupling, and then at the Boltzmann equation, whose result our own script scales to the converged plasma energy", "program": "dft"}, "notes": ["The DFT code relaxed the crystal again in PBEsol, where its volume is 3.7% smaller and its cell's proportions change by 3%. Linear response gave its harmonic phonons and their coupling to the electrons, with spin–orbit coupling, on a mesh that stands for a supercell 16 Å wide. The electrons' smearing of 0.4 eV, with which the phonons were calculated, can hide a weak charge-density wave. For the sums over the Fermi surface, the phonons and their coupling were interpolated onto a much denser mesh.", "The second relaxation and the linear response have no dispersion forces.", "The second relaxation has no spin–orbit coupling.", "It's in PBEsol since we don't run r²SCAN's linear response with spin–orbit coupling."], "caution": "Some of these results are doubtful; see the notes after them.", "values": {"resistivity_300K_microohm_cm": null}, "structure": {"cell": {"a": 4.229, "c": 40.574}, "sites": [["Bi", "6c", 0, 0, 0.1452], ["Bi", "6c", 0, 0, 0.2907], ["Se", "6c", 0, 0, 0.4136], ["S", "3a", 0, 0, 0]], "relaxed_in": "r²SCAN+rVV10", "starting_structure": "a calculated one, made by putting other elements into a structure from the Materials Project or the Crystallography Open Database and relaxing it with the learned potential PET-OMat"}, "ground_state": {"method": "r²SCAN+rVV10", "program": "dft", "energy_above_hull_meV_per_atom": 11, "magnetic_order": "none"}, "notes_on_the_results": {"notes": ["No value is given. It is a semimetal or a poor metal, with a plasma energy of 1.4 eV in PBEsol, whose few carriers depend too much on the functional and the mesh.", "The run's numbers follow all the same. They may be far off.", "By the Boltzmann equation, phonons give a perfect crystal 51.5 μΩ cm at 300 K, as the inverse of its mean conductivity. It is 44.9 in the plane of a and b, and 72.8 along c.", "Carriers, in PBEsol: a plasma energy of 1.38 eV, 0.07 states per eV per atom at the Fermi level, and a root mean square speed of 0.57 × 10⁶ m/s. The plasma energy is a root mean square over directions. It is 1.46 in the plane of a and b, and 1.21 along c. The density of states is averaged over much less than 0.1 eV, and a mean over that range differs from it.", "Scattering: λ = 0.08, and λ_tr = 0.08 with each collision counted by how much it turns the current. Half of λ_tr comes from phonons under 12.3 meV. The lifetime, by Drude's formula, is 49.9 fs.", "In μΩ cm, the resistivity is 1207 λ_tr over the square of the plasma energy in eV, times 0.98 for how fully 300 K excites the phonons, and times 1.01 for the rest: the current favours the states that scatter least, and the bands change within kT of the Fermi level. With only the temperature and the phonons' excitation changed, as in Ziman's formula, it rises by 0.345% per K at 300 K, and falls to 10.7 μΩ cm at 77 K, where that formula errs high. Half of the resistivity at 77 K comes from phonons under 8.2 meV.", "The mean free path, weighted by the current, is 31.9 nm. A square wire 8 nm wide along a, the best of three directions at right angles, would have 183 μΩ cm, if its walls scatter every electron diffusely. Wires in other directions may differ: in our two tests on cubic metals, they gave up to 7% more in NiAl, and about twice as much in ReO₃.", "By Drude's formula, the resistivity is scaled from the plasma energy on the Fermi surface's mesh to the converged one. The mean free path isn't scaled, and its change with the mesh isn't given. With an eighth of the points on the mesh for the Fermi surface, the resistivity comes out 4% higher, and changes by up to 5% along single directions, and the wire's differs by 2%. The full mesh's density of states is within 3% of the converged one. The phonons' own mesh wasn't refined. At q = (0, 0, 1.5) and q = (0.5, 0, 0.5) in the reciprocal axes of the cell that is given, where a distortion would double the primitive cell, the phonons are merely interpolated, so an instability there could be missed.", "The remaining notes are on the crystal's structure and ground state.", "The ground state's bands, in r²SCAN+rVV10, touch or overlap only slightly, and that functional can close a real gap."], "on_the_method": {"known_error": "In our tests on 16 heavy metals it gave 0.6 to 1.3 times the measured resistivities, and typically 0.85 times. Those runs had passed the checks that this one failed."}}, "run_times": {"this_property": ["PBEsol single point (7 atoms, 64 k-points): 7 s on 4 vCPUs (Intel Xeon).", "PBEsol relaxation (7 atoms, 196 k-points, 8 steps): 27 s on 4 vCPUs (Intel Xeon).", "PBEsol relaxation (7 atoms, 432 k-points, 6 steps): 9 s on 16 vCPUs (Intel Xeon).", "PBEsol+SOC DFPT electron–phonon coupling with its ground state, Boltzmann resistivity and Eliashberg equations (7 atoms, 128 k-points, 16-point q-mesh, 3,456-point fine k- and q-mesh): 3.4 h on 60 vCPUs (Intel Xeon).", "Together these used 205 vCPU-hours."]}}